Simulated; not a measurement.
{"formula": "YPt6In", "space_group": "P4/mmm", "property": "Bader charges", "method": {"name": "r²SCAN, with Bader's analysis of the density", "program": "our DFT code", "known_error": "In our tests on over 100 crystals, our DFT code's and VASP's mean charges of an element differed by 0.01 e in the median, and by about 0.3 e at most, in perchlorates, where our DFT code's match a calculation with all the electrons."}, "notes": ["Sites are numbered by element in the order of the structure's list, and are given only where an element's atoms differ by 0.05 e or more.", "A Bader charge is not an oxidation state: in a salt it's usually smaller, and in an alloy it also counts how the atoms share the space.", "Our own script averages the atoms' charges, and gives any maximum of the density on a bond between two like atoms of a non-metal or metalloid to those atoms.", "Electrons between the atoms, as in an electride, count as an atom's unless the density has a maximum there.", "The values leave out spin–orbit coupling."], "structure": {"cell": {"a": 4.067, "c": 8.07}, "sites": [["Y", "1a", 0, 0, 0], ["Pt", "1c", 0.5, 0.5, 0], ["Pt", "1d", 0.5, 0.5, 0.5], ["Pt", "4i", 0, 0.5, 0.2561], ["In", "1b", 0, 0, 0.5]], "relaxed_in": "r²SCAN", "starting_structure": "a calculated one from the Alexandria database"}, "values": {"mean_charges_e": {"Y": 1.8, "Pt": -0.49, "In": 1.13}, "charges_of_unlike_sites_e": {"Pt1": -0.58, "Pt2": -0.38, "Pt3": -0.49}, "mean_basin_volumes_Å3": {"Y": 12.0, "Pt": 18.1, "In": 12.9}}, "ground_state": {"method": "r²SCAN", "program": "our DFT code", "energy_above_hull_meV_per_atom": 0, "magnetic_order": "none"}, "run_times": {"this_property": ["Our DFT code, r²SCAN single point with Bader charges (8 atoms, 648 k-points): 22 s on 4 vCPUs (AMD EPYC)."]}}